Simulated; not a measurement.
{"formula": "MnP4", "space_group": "C2/c", "property": "spin–orbit splittings at the band edges", "method": {"name": "r²SCAN with spin–orbit coupling", "program": "dft", "known_error": "In our tests on 11 semiconductors with no atom heavier than tellurium, r²SCAN's split-off energies were typically 5% under the measured ones (in Carrier and Wei, arXiv:cond-mat/0403409), while its gaps are usually too narrow, and its spin splittings have had only one test against measurement (Sakano et al., arXiv:1205.3005)."}, "notes": ["The bands, and so the gap, were made self-consistent with spin–orbit coupling, with no atom moved.", "The crystal has an inversion, which with time reversal keeps every level twofold, so no band's spins are split.", "The remaining notes are on the crystal's structure and ground state.", "The measured crystal that matches it was made under high pressure, and may be only metastable at normal pressure."], "values": {"r²SCAN_gap_without_the_coupling_eV": 0.72, "r²SCAN_gap_with_the_coupling_eV": 0.72, "valence_top_at": "Γ", "conduction_bottom_at": "Γ", "valence_spin_splitting_meV": 0, "valence_spin_splitting_coefficient_α_eV_Å": 0, "conduction_spin_splitting_meV": 0, "conduction_spin_splitting_coefficient_α_eV_Å": 0}, "measured": ["Measured: band gap 0.28 eV (monoclinic 8-layer (8L), single crystal, thermal gap, twice the resistivity activation energy, resistivity vs temperature)."], "structure": {"cell": {"a": 10.475, "b": 5.084, "c": 21.758, "beta": 94.84}, "sites": [["Mn", "8f", 0.0745, 0.1178, 0.4298], ["Mn", "8f", 0.184, 0.3018, 0.3185], ["P", "8f", 0.0266, 0.0195, 0.33], ["P", "8f", 0.0323, 0.3934, 0.8001], ["P", "8f", 0.076, 0.1714, 0.5367], ["P", "8f", 0.0791, 0.42, 0.0745], ["P", "8f", 0.1605, 0.4893, 0.6692], ["P", "8f", 0.1714, 0.1237, 0.2154], ["P", "8f", 0.2244, 0.1902, 0.9508], ["P", "8f", 0.2295, 0.4079, 0.4165]], "relaxed_in": "r²SCAN", "starting_structure": "a measured one from the Crystallography Open Database"}, "ground_state": {"method": "r²SCAN", "program": "dft", "energy_above_hull_meV_per_atom": 0, "magnetic_order": "none"}, "notes_on_the_results": {"notes": ["Without the coupling, neither edge is a threefold level that lies clear of the other bands, so no split-off energy is given.", "The remaining notes are on the crystal's structure and ground state.", "At its size, the gap in r²SCAN is typically 20 to 40% too narrow, by our tests, and can be under half the real one."]}, "run_times": {"this_property": ["r²SCAN+SOC single point with band energies (40 atoms, 36 k-points, with a search for the band edges over many further k-points): 59 s on 16 vCPUs (AMD EPYC)."]}}